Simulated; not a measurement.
{"material": "amorphous SiO₂/largely crystalline HfO₂ with an oxide layer of 75% Sr and 25% Lu", "family": "dipole layers between amorphous silica and largely crystalline hafnia", "design": {"dopant": "Sr", "codopant": "Lu", "share": 25}, "added_cations_1e14_per_cm2": {"Lu": 1.81, "Sr": 5.44}, "method": "Learned potentials made this structure. NEP89 quenched the two films, and PET-MAD relaxed them, and then, with every mass set to 25 u, melted the middle of the stack at 5000 K, held it at 3200 K for 4.5 ps, cooled it to 1400 K in 9 ps and then to 100 K, and relaxed it. r²SCAN at 500 eV (PAW, Γ point, dipole correction) then relaxed it for up to 12 steps, towards 0.12 eV/Å. Atoms tagged 0 stayed where the potentials put them, and those tagged 2 moved as one body. The undoped stacks' and crystalline oxides' values were calculated beforehand in the DFT code, with the same PAW files. A threshold shift is the vacuum step of a blank, which is the same stack with a layer of HfO₂, less this stack's.", "check_against_measurements": "This method missed its check: for six elements, differences between mean shifts were 0.32 V off, where 0.25 was allowed and predicting no change gives 0.44. That supports a large change's direction, and not its size. The other quantities are unchecked. No measured shift was compared for Lu. Measured with Sr alone, in other stacks: the most negative of five caps of unknown dose (Kirsch et al., Applied Physics Letters, 2008), whose shifts were 0.25 to 0.6 V in size (Sivasubramani et al., VLSI Symposium 2007).", "limits": "There is no silicon channel, gate metal or fixed charge, and the layer was put at the interface by hand. The potentials have no explicit long-range electrostatics. PET-MAD's energies favour large dipoles more than r²SCAN's do, so it probably exaggerates differences between layers. The slab's free faces can set its gap. The melt's height is fixed by an assumed volume for each oxide, which the added thickness mostly repeats.", "note": "This is one small glass. Its step scatters from glass to glass by 0.6 to 1.2 V, depending on the layer, so only the mean of many is a prediction. A state's shares are as the DFT code divides it among the atoms, and another division would give other shares.", "zero_of_the_shifts": "The blank only adds HfO₂ to HfO₂, which should shift nothing, yet its vacuum step lies 0.26 ± 0.05 V from that of the stack with no layer, for an unknown cause. So the zero of these shifts is unsure by about that much, and those from the blank were mostly more negative than the measured ones.", "threshold_shift_of_all_cells_V": {"mean": -1.041, "standard_error": 0.085, "cells": 128, "mean_from_the_stack_with_no_layer": -0.776}, "r2SCAN": {"vacuum_step_hafnia_less_silica_eV": 1.882, "slab_gap_eV": 2.526, "highest_filled_state_shares": {"Si": 0.0, "O": 0.95, "Hf": 0.05, "Sr": 0.0, "Lu": 0.0}, "lowest_empty_state_shares": {"Si": 0.26, "O": 0.7, "Hf": 0.0, "Sr": 0.04, "Lu": 0.0}, "threshold_shift_V": -3.287, "largest_force_left_eV_per_angstrom": 0.108, "dopants": {"Lu": {"effective_coordination_number": 4.98, "oxygen_bond_angstrom": 2.195, "share_of_its_oxygens_on_Si": 0.44, "share_of_its_oxygens_on_Hf": 0.67}, "Sr": {"effective_coordination_number": 5.79, "oxygen_bond_angstrom": 2.59, "share_of_its_oxygens_on_Si": 0.41, "share_of_its_oxygens_on_Hf": 0.68}}, "Si_O_Si_bridges": 43, "oxygens_on_one_Si": 10, "O_O_bonds": 0}, "structure_from_the_learned_potentials": {"cell_angstrom": [10.5, 10.5, 29.0], "elements": "Si O Si O O Si Si O Si O O O O Si O Si O O O O Si O Si O O Si Si Si O O O O Si O O Si O O O Si O O O Si O Si O O O O O O O Si Si O O O O O O O Si Si Si O Si O O Si O O O Hf O O O Hf Hf O Hf O O O O O O O O O O Hf O O O Hf O O O Hf O O O O O Hf O O O Hf O Hf O Hf Hf O Hf O O O O O Hf Hf O Hf Hf O O O Hf O Hf Hf O O Hf O O O Hf O Hf Hf Sr Sr Lu Sr Sr O O Sr O O Lu O O O O Sr O", "tags": "00001100011011111111101000011110101011010100110101001100111000000000110012211121221212212221111111212211222122122122121112221111221221122122211111111111111111111", "positions_angstrom": [[4.75, 7.036, 8.563], [2.42, 5.132, 5.817], [0.911, 1.338, 6.082], [9.968, 1.146, 5.313], [8.322, 0.71, 11.933], [7.322, 5.569, 9.252], [4.015, 5.354, 6.194], [6.361, 6.863, 8.773], [9.177, 10.267, 5.746], [10.023, 7.946, 9.55], [5.596, 0.816, 11.745], [8.077, 5.046, 7.915], [10.351, 4.708, 12.976], [4.216, 0.586, 10.908], [6.323, 4.523, 9.947], [9.121, 7.407, 10.878], [3.132, 4.33, 10.067], [9.103, 6.776, 16.097], [4.578, 0.64, 9.299], [2.023, 8.754, 9.504], [1.763, 4.728, 9.307], [4.184, 5.686, 7.803], [2.997, 8.268, 10.749], [8.884, 2.545, 8.027], [4.571, 6.675, 5.406], [6.017, 2.934, 6.169], [1.333, 4.062, 6.41], [7.019, 1.45, 11.337], [2.326, 7.436, 11.903], [7.188, 2.985, 11.79], [3.626, 9.662, 11.299], [9.097, 10.41, 7.386], [0.515, 3.823, 11.855], [2.568, 8.235, 5.425], [10.279, 2.365, 11.815], [8.727, 3.839, 7.054], [7.9, 8.417, 11.083], [7.065, 1.145, 9.663], [7.56, 3.459, 5.965], [8.5, 5.25, 16.195], [10.188, 4.301, 6.417], [4.751, 3.72, 12.003], [1.618, 2.688, 5.576], [0.97, 7.788, 8.778], [1.543, 6.278, 8.894], [9.857, 0.86, 11.384], [4.386, 8.223, 7.502], [0.371, 10.328, 11.997], [6.209, 0.022, 7.421], [9.748, 0.645, 9.766], [0.701, 8.116, 7.243], [10.209, 9.089, 5.225], [0.533, 4.32, 10.29], [3.322, 3.398, 11.389], [6.171, 10.5, 5.791], [0.667, 1.459, 7.681], [8.501, 6.029, 10.222], [0.69, 1.242, 14.925], [4.177, 7.403, 9.999], [5.818, 1.536, 5.33], [7.659, 10.104, 5.215], [1.819, 3.884, 7.932], [4.148, 8.184, 5.88], [5.887, 1.155, 8.531], [1.2, 8.951, 5.939], [4.926, 4.071, 5.777], [9.696, 1.158, 8.271], [5.078, 9.391, 5.29], [9.515, 3.983, 16.556], [6.211, 4.331, 11.599], [1.77, 10.483, 5.951], [5.759, 2.565, 7.74], [6.762, 7.294, 17.872], [4.3, 2.482, 23.36], [0.3, 9.486, 21.772], [1.562, 4.38, 20.115], [2.139, 9.275, 17.531], [5.929, 9.398, 19.546], [6.966, 7.732, 22.257], [7.5, 4.972, 17.485], [4.303, 5.981, 23.359], [3.157, 0.733, 23.782], [4.001, 5.174, 17.163], [5.599, 7.731, 23.73], [1.649, 7.755, 20.111], [0.302, 5.984, 21.772], [5.55, 9.485, 21.774], [6.709, 4.156, 19.968], [0.347, 4.232, 23.727], [8.076, 2.482, 21.968], [8.078, 5.982, 21.967], [7.631, 6.143, 19.279], [4.338, 8.189, 19.338], [9.782, 9.217, 17.262], [7.122, 9.986, 17.974], [0.358, 6.122, 19.631], [1.272, 6.027, 17.876], [9.276, 4.77, 19.462], [8.406, 4.232, 23.78], [6.432, 0.653, 16.341], [5.548, 2.483, 21.773], [3.158, 7.733, 23.781], [10.08, 2.089, 18.852], [0.744, 8.491, 14.516], [0.297, 2.481, 21.769], [9.552, 2.481, 23.356], [3.156, 4.233, 23.785], [1.862, 2.748, 17.317], [5.598, 4.231, 23.729], [9.554, 9.481, 23.36], [4.451, 0.321, 19.305], [9.551, 5.981, 23.357], [0.35, 0.733, 23.729], [5.522, 2.235, 19.611], [1.715, 4.232, 22.256], [2.828, 9.483, 21.97], [2.285, 4.739, 16.516], [5.55, 5.982, 21.772], [6.88, 0.7, 20.226], [6.928, 7.769, 20.276], [1.678, 6.135, 15.266], [8.408, 0.734, 23.784], [4.302, 9.483, 23.358], [6.965, 0.732, 22.258], [3.02, 0.271, 14.212], [2.79, 9.425, 19.314], [1.225, 10.243, 13.815], [3.114, 3.441, 15.095], [2.825, 2.483, 21.971], [2.829, 5.981, 21.97], [8.595, 3.268, 18.338], [5.598, 0.734, 23.731], [1.715, 0.732, 22.255], [8.019, 8.454, 16.895], [2.073, 3.727, 12.342], [8.077, 9.483, 21.976], [1.717, 7.732, 22.256], [1.714, 0.629, 20.047], [8.408, 7.73, 23.783], [0.349, 7.734, 23.728], [6.964, 4.232, 22.256], [7.083, 9.369, 15.403], [2.709, 1.654, 15.684], [1.656, 2.531, 19.29], [5.594, 3.888, 15.81], [3.966, 5.724, 19.524], [0.824, 7.868, 16.594], [9.638, 10.165, 19.53], [9.154, 2.859, 14.292], [3.185, 1.798, 11.112], [6.778, 2.248, 17.943], [7.668, 9.045, 8.957], [7.209, 1.965, 15.226], [4.574, 1.274, 16.332], [1.032, 6.624, 13.344], [9.807, 7.213, 12.279], [3.744, 3.002, 19.336], [9.302, 7.298, 19.178], [7.691, 4.987, 14.848], [7.612, 7.261, 13.56], [6.519, 5.625, 12.39]]}, "structure_after_r2SCAN": {"cell_angstrom": [10.5, 10.5, 29.0], "elements": "Si O Si O O Si Si O Si O O O O Si O Si O O O O Si O Si O O Si Si Si O O O O Si O O Si O O O Si O O O Si O Si O O O O O O O Si Si O O O O O O O Si Si Si O Si O O Si O O O Hf O O O Hf Hf O Hf O O O O O O O O O O Hf O O O Hf O O O Hf O O O O O Hf O O O Hf O Hf O Hf Hf O Hf O O O O O Hf Hf O Hf Hf O O O Hf O Hf Hf O O Hf O O O Hf O Hf Hf Sr Sr Lu Sr Sr O O Sr O O Lu O O O O Sr O", "tags": "00001100011011111111101000011110101011010100110101001100111000000000110012211121221212212221111111212211222122122122121112221111221221122122211111111111111111111", "positions_angstrom": [[4.75, 7.036, 8.563], [2.42, 5.132, 5.817], [0.911, 1.338, 6.082], [9.968, 1.146, 5.313], [8.379, 0.704, 11.912], [7.334, 5.581, 9.261], [4.015, 5.354, 6.194], [6.361, 6.863, 8.773], [9.177, 10.267, 5.746], [10.048, 7.958, 9.555], [5.64, 0.793, 11.732], [8.077, 5.046, 7.915], [10.269, 4.518, 13.013], [4.23, 0.623, 10.935], [6.346, 4.519, 9.938], [9.198, 7.387, 10.93], [3.125, 4.339, 10.057], [9.17, 6.254, 16.103], [4.572, 0.698, 9.314], [2.054, 8.733, 9.479], [1.738, 4.714, 9.32], [4.184, 5.686, 7.803], [3.009, 8.279, 10.756], [8.884, 2.545, 8.027], [4.571, 6.675, 5.406], [6.017, 2.934, 6.169], [1.333, 4.062, 6.41], [7.064, 1.421, 11.319], [2.347, 7.477, 11.935], [7.2, 2.957, 11.741], [3.628, 9.692, 11.256], [9.097, 10.41, 7.386], [0.5, 3.741, 11.863], [2.568, 8.235, 5.425], [10.473, 2.206, 11.784], [8.727, 3.839, 7.054], [8.036, 8.45, 11.155], [7.088, 1.122, 9.64], [7.56, 3.459, 5.965], [8.599, 4.722, 16.215], [10.188, 4.301, 6.417], [4.779, 3.808, 12.003], [1.618, 2.688, 5.576], [0.97, 7.788, 8.778], [1.507, 6.257, 8.89], [9.931, 0.736, 11.379], [4.386, 8.223, 7.502], [0.362, 10.134, 11.995], [6.209, 0.022, 7.421], [9.775, 0.593, 9.747], [0.701, 8.116, 7.243], [10.209, 9.089, 5.225], [0.518, 4.26, 10.293], [3.347, 3.466, 11.419], [6.171, 10.5, 5.791], [0.667, 1.459, 7.681], [8.525, 6.072, 10.181], [0.792, 0.773, 14.924], [4.184, 7.398, 10.0], [5.818, 1.536, 5.33], [7.659, 10.104, 5.215], [1.819, 3.884, 7.932], [4.148, 8.184, 5.88], [5.887, 1.155, 8.531], [1.2, 8.951, 5.939], [4.926, 4.071, 5.777], [9.696, 1.158, 8.271], [5.078, 9.391, 5.29], [9.699, 3.518, 16.556], [6.273, 4.332, 11.6], [1.77, 10.483, 5.951], [5.759, 2.565, 7.74], [6.765, 6.64, 17.907], [4.293, 1.946, 23.426], [0.293, 8.95, 21.838], [1.585, 3.83, 20.144], [2.296, 8.754, 17.562], [5.937, 8.875, 19.683], [6.959, 7.196, 22.323], [7.614, 4.377, 17.492], [4.295, 5.445, 23.425], [3.15, 0.197, 23.848], [4.054, 4.636, 17.214], [5.592, 7.195, 23.796], [1.619, 7.216, 20.144], [0.295, 5.448, 21.837], [5.543, 8.949, 21.839], [6.629, 3.664, 20.024], [0.34, 3.696, 23.792], [8.069, 1.946, 22.034], [8.071, 5.447, 22.032], [7.615, 5.544, 19.348], [4.355, 7.642, 19.495], [9.915, 8.662, 17.404], [7.219, 9.399, 18.135], [0.378, 5.556, 19.67], [1.305, 5.467, 17.896], [9.292, 4.16, 19.54], [8.399, 3.697, 23.845], [6.613, 0.097, 16.473], [5.54, 1.948, 21.839], [3.151, 7.197, 23.847], [10.221, 1.54, 18.804], [0.834, 8.079, 14.587], [0.29, 1.945, 21.835], [9.544, 1.945, 23.422], [3.148, 3.697, 23.85], [2.012, 2.222, 17.328], [5.59, 3.696, 23.795], [9.547, 8.946, 23.426], [4.488, -0.221, 19.325], [9.544, 5.445, 23.423], [0.343, 0.198, 23.795], [5.61, 1.74, 19.693], [1.708, 3.697, 22.322], [2.821, 8.948, 22.035], [2.357, 4.232, 16.528], [5.543, 5.446, 21.838], [6.889, 0.184, 20.302], [6.979, 7.222, 20.32], [1.798, 5.65, 15.25], [8.401, 0.198, 23.85], [4.295, 8.947, 23.424], [6.958, 0.197, 22.324], [3.101, -0.177, 14.148], [2.828, 8.888, 19.389], [1.299, 9.811, 13.785], [3.218, 2.926, 15.081], [2.818, 1.948, 22.037], [2.822, 5.446, 22.036], [8.761, 2.714, 18.301], [5.591, 0.198, 23.797], [1.707, 0.196, 22.32], [8.128, 7.859, 17.131], [2.083, 3.868, 12.343], [8.07, 8.947, 22.042], [1.71, 7.197, 22.321], [1.751, 0.097, 20.097], [8.401, 7.194, 23.849], [0.342, 7.198, 23.794], [6.957, 3.697, 22.321], [7.282, 8.789, 15.575], [2.866, 1.148, 15.697], [1.79, 1.992, 19.317], [5.727, 3.318, 15.983], [4.023, 5.191, 19.62], [0.946, 7.378, 16.676], [9.689, 9.695, 19.636], [9.347, 2.374, 14.39], [3.228, 1.856, 11.185], [6.905, 1.693, 18.027], [7.715, 9.041, 9.053], [7.5, 1.366, 15.389], [4.757, 0.778, 16.293], [1.182, 6.32, 13.368], [9.967, 7.042, 12.248], [3.816, 2.461, 19.383], [9.294, 6.668, 19.095], [7.783, 4.422, 14.872], [7.888, 6.885, 13.828], [6.673, 5.616, 12.353]]}, "run_times": ["melt and quench of 2 cells with the learned potential PET-MAD, 64 runs (161 atoms): 2,335 to 5,266 s each on 4 vCPUs (AMD EPYC, Intel Xeon).", "r²SCAN relaxation, 128 runs (161 atoms): 110 to 1,275 s each on 16 vCPUs (AMD EPYC, Intel Xeon).", "HSE06 single point, 4 runs (161 atoms): 382 to 676 s each on 16 vCPUs (AMD EPYC)."]}